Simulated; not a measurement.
{"formula": "YRhB4", "space_group": "Pbam", "property": "Raman spectrum", "method": {"name": "harmonic modes at Γ, from force constants by perturbation theory in r²SCAN", "program": "The DFT code, with our own scripts for the modes and their symmetries", "known_error": "In our tests on 8 metals, half of 23 measured Raman lines were met within 2.1%, but three were 13 to 15% off."}, "notes": ["Only a few kinds of bond are examined in naming a mode's motion, so it may also stretch others.", "The lines' areas aren't calculated.", "The k-points can move a metal's low modes far: in our tests a denser mesh raised one by half in one metal, and made a large imaginary one real in another.", "The remaining notes are on the crystal's structure and ground state.", "A real form can lie above another if it is made at high pressure or temperature. DFT can also misrank two forms, as r²SCAN puts rutile above anatase, and hcp Co above bcc."], "caution": "Some of these results are doubtful; see the notes after them.", "structure": {"cell": {"a": 5.954, "b": 11.547, "c": 3.557}, "sites": [["Y", "4g", 0.131, 0.1489, 0], ["Rh", "4g", 0.142, 0.4057, 0], ["B", "4h", 0.0224, 0.6922, 0.5], ["B", "4h", 0.112, 0.5467, 0.5], ["B", "4h", 0.1368, 0.9692, 0.5], ["B", "4h", 0.2109, 0.8132, 0.5]], "relaxed_in": "r²SCAN", "starting_structure": "a calculated one from the Materials Project"}, "values": {"lines_allowed_by_symmetry": 36, "strongest_line_cm-1": null, "strongest_line_percent_of_area": null, "strongest_line_efficiency_1e-9_per_cm_per_sr": null, "total_efficiency_1e-9_per_cm_per_sr": null, "lines": [{"frequency_cm-1": 95, "symmetry": "B2g", "kinetic_energy_and_motion": "Rh 67%, Y 22%"}, {"frequency_cm-1": 136, "symmetry": "Ag", "kinetic_energy_and_motion": "Rh 49%, Y 46%"}, {"frequency_cm-1": 140, "symmetry": "B3g", "kinetic_energy_and_motion": "Rh 95%"}, {"frequency_cm-1": 158, "symmetry": "B2g", "kinetic_energy_and_motion": "Y 75%, Rh 23%"}, {"frequency_cm-1": 159, "symmetry": "B1g", "kinetic_energy_and_motion": "Rh 80%, Y 20%"}, {"frequency_cm-1": 164, "symmetry": "B3g", "kinetic_energy_and_motion": "Y 99%"}, {"frequency_cm-1": 175, "symmetry": "Ag", "kinetic_energy_and_motion": "Y 64%, Rh 33%"}, {"frequency_cm-1": 178, "symmetry": "B1g", "kinetic_energy_and_motion": "Y 79%, Rh 20%"}, {"frequency_cm-1": 198, "symmetry": "Ag", "kinetic_energy_and_motion": "Y 71%, Rh 28%"}, {"frequency_cm-1": 200, "symmetry": "B1g", "kinetic_energy_and_motion": "Y 85%"}, {"frequency_cm-1": 241, "symmetry": "B1g", "kinetic_energy_and_motion": "Rh 84%"}, {"frequency_cm-1": 241, "symmetry": "Ag", "kinetic_energy_and_motion": "Rh 85%"}, {"frequency_cm-1": 370, "symmetry": "Ag", "kinetic_energy_and_motion": "B 98%"}, {"frequency_cm-1": 407, "symmetry": "Ag", "kinetic_energy_and_motion": "B 96%"}, {"frequency_cm-1": 433, "symmetry": "B2g", "kinetic_energy_and_motion": "B 93%"}, {"frequency_cm-1": 439, "symmetry": "B1g", "kinetic_energy_and_motion": "B 98%"}, {"frequency_cm-1": 439, "symmetry": "B3g", "kinetic_energy_and_motion": "B 99%"}, {"frequency_cm-1": 478, "symmetry": "B2g", "kinetic_energy_and_motion": "B 95%"}, {"frequency_cm-1": 489, "symmetry": "B3g", "kinetic_energy_and_motion": "B 100%"}, {"frequency_cm-1": 526, "symmetry": "Ag", "kinetic_energy_and_motion": "B 99%"}, {"frequency_cm-1": 533, "symmetry": "B1g", "kinetic_energy_and_motion": "B 99%"}, {"frequency_cm-1": 584, "symmetry": "B1g", "kinetic_energy_and_motion": "B 99%; stretches B–B"}, {"frequency_cm-1": 586, "symmetry": "B2g", "kinetic_energy_and_motion": "B 99%"}, {"frequency_cm-1": 588, "symmetry": "B3g", "kinetic_energy_and_motion": "B 99%"}, {"frequency_cm-1": 596, "symmetry": "B3g", "kinetic_energy_and_motion": "B 97%"}, {"frequency_cm-1": 604, "symmetry": "B2g", "kinetic_energy_and_motion": "B 100%"}, {"frequency_cm-1": 627, "symmetry": "B1g", "kinetic_energy_and_motion": "B 100%; stretches B–B"}, {"frequency_cm-1": 646, "symmetry": "Ag", "kinetic_energy_and_motion": "B 100%; stretches B–B"}, {"frequency_cm-1": 714, "symmetry": "Ag", "kinetic_energy_and_motion": "B 100%; stretches B–B"}, {"frequency_cm-1": 720, "symmetry": "B1g", "kinetic_energy_and_motion": "B 100%; stretches B–B"}, {"frequency_cm-1": 787, "symmetry": "B1g", "kinetic_energy_and_motion": "B 100%; stretches B–B"}, {"frequency_cm-1": 787, "symmetry": "Ag", "kinetic_energy_and_motion": "B 100%; stretches B–B"}, {"frequency_cm-1": 854, "symmetry": "B1g", "kinetic_energy_and_motion": "B 100%; stretches B–B"}, {"frequency_cm-1": 860, "symmetry": "Ag", "kinetic_energy_and_motion": "B 100%; stretches B–B"}, {"frequency_cm-1": 871, "symmetry": "Ag", "kinetic_energy_and_motion": "B 100%; stretches B–B"}, {"frequency_cm-1": 880, "symmetry": "B1g", "kinetic_energy_and_motion": "B 100%; stretches B–B"}], "optical_modes_by_where_symmetry_allows_them": {"Raman": "12Ag + 12B1g + 6B2g + 6B3g", "infrared": "5B1u + 11B2u + 11B3u", "neither Raman nor infrared": "6Au"}}, "ground_state": {"method": "r²SCAN", "program": "dft", "energy_above_hull_meV_per_atom": 7, "magnetic_order": "none"}, "notes_on_the_results": {"notes": ["In r²SCAN the crystal has no gap, so any laser would be in resonance.", "A separate calculation of its harmonic spectrum, by frozen waves, found no imaginary mode at its own wavevectors.", "The remaining notes are on the crystal's structure and ground state.", "The crystal lies 7 meV per atom above another structure of this formula, one built by analogy with a form of YNiB₄, in space group I4/mmm."]}, "run_times": {"this_property": ["r²SCAN DFPT Γ-point phonons with their ground state (24 atoms, 360 k-points): 82 min on 16 vCPUs (Intel Xeon)."]}}